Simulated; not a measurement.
{"formula": "RbAuSe", "space_group": "Pmma", "property": "effective masses", "method": {"name": "r²SCAN+rVV10 without spin–orbit coupling or phonons, as the bare bands' conductivity masses, averaged over each edge's carriers at 300 K", "program": "The DFT code and BoltzTraP2 26.3.1", "known_error": "In our tests against HSE06 with spin–orbit coupling, r²SCAN's mean masses were 8% off for the electrons of 12 semiconductors and 13% off for the holes of nine, which were mostly too light."}, "notes": ["A carrier's mass is the harmonic mean over directions.", "The distance to the next band is the least at one k-point, among the states within 0.1 eV of the edge.", "Spin–orbit coupling on its heavy atoms can change the masses markedly.", "Values are capped at 50 mₑ. A heavier mass is only rough, and the interpolation's noise can make it far too light.", "Coordinates of k are in the reciprocal axes of the conventional cell.", "The remaining notes are on the crystal's structure and ground state.", "The gap in r²SCAN+rVV10 is typically 20 to 30% too narrow, by our tests.", "With spin–orbit coupling a gap in r²SCAN+rVV10 is usually too narrow, so it needn't be nearer the real one than the gap without."], "structure": {"cell": {"a": 5.745, "b": 4.733, "c": 6.86}, "sites": [["Rb", "2e", 0.25, 0, 0.3145], ["Au", "2b", 0, 0.5, 0], ["Se", "2f", 0.25, 0.5, 0.7087]], "relaxed_in": "r²SCAN+rVV10", "starting_structure": "a calculated one from the Alexandria database"}, "values": {"electron_mass_mₑ": 0.33, "electron_masses_by_direction_mₑ": {"along a": 0.15, "along b": 0.8, "along c": 1.2}, "electron_density_of_states_mass_mₑ": 0.65, "effective_density_of_conduction_states_at_300_K_per_cm3": 1.3e+19, "conduction_bottom_at": "Γ", "distance_to_the_next_conduction_band_eV": 0.68, "hole_mass_mₑ": 0.42, "hole_masses_by_direction_mₑ": {"along a": 0.16, "along c": 1.2, "along b": "over 50"}, "hole_density_of_states_mass_mₑ": 2.4, "effective_density_of_valence_states_at_300_K_per_cm3": 9.1e+19, "valence_top_at": "zone-boundary point k = (0, 0.5, 0.5)", "distance_to_the_next_valence_band_eV": 0.22}, "ground_state": {"method": "r²SCAN+rVV10", "program": "dft", "energy_above_hull_meV_per_atom": 5, "magnetic_order": "none"}, "notes_on_the_results": {"notes": ["Holes, whose edge lies at the zone-boundary point k = (0, 0.5, 0.5): 0.16 mₑ along a, 1.19 along c and over 650 along b, with a harmonic mean of 0.42. Their density-of-states mass, with all bands and valleys, is 2.35 mₑ. At the edge's own wavevector, the next band lies 1.11 eV lower. Among the states within 0.1 eV of the edge, that vertical distance falls to about 0.22 eV.", "The remaining notes are on the crystal's structure and ground state.", "The crystal lies 5 meV per atom above another structure of this formula, a measured one (COD 8103428) in space group Cmcm."]}, "run_times": {"this_property": ["r²SCAN+rVV10 single point with band energies, 2 runs (6 atoms, 48 k-points): 9 s (bands at 1 k-point) and 15 s (bands at 60 k-points) on 4 vCPUs (Intel Xeon).", "r²SCAN+rVV10 single point with band energies, 5 runs (6 atoms, 48 k-points): from 8 s (bands at 172 k-points) to 11 s (bands at 320 k-points) on 16 vCPUs (Intel Xeon), summing to 49 s.", "BoltzTraP2, band interpolation and Boltzmann transport (6 atoms, 3 bands, 694 irreducible k-points): 21 s on 4 vCPUs (AMD EPYC).", "Together these used 16 vCPU-minutes."]}}